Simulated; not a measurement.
{"formula": "Ca3Sn2Si4O14", "space_group": "C2/c", "property": "spin–orbit splittings at the band edges", "method": {"name": "r²SCAN with spin–orbit coupling", "program": "dft", "known_error": "In our tests on 11 semiconductors with no atom heavier than tellurium, r²SCAN's split-off energies were typically 5% under the measured ones (in Carrier and Wei, arXiv:cond-mat/0403409), while its gaps are usually too narrow, and its spin splittings have had only one test against measurement (Sakano et al., arXiv:1205.3005)."}, "notes": ["The bands, and so the gap, were made self-consistent with spin–orbit coupling, with no atom moved.", "The crystal has an inversion, which with time reversal keeps every level twofold, so no band's spins are split.", "Coordinates of k are in the reciprocal axes of the conventional cell.", "The remaining notes are on the crystal's structure and ground state.", "The gap in r²SCAN is typically 20 to 30% too narrow, by our tests."], "caution": "The crystal's structure or ground state is in some doubt; see the notes after the results.", "values": {"r²SCAN_gap_without_the_coupling_eV": 3.61, "r²SCAN_gap_with_the_coupling_eV": 3.61, "valence_top_at": "near k = (1, 0.25, 0)", "conduction_bottom_at": "Γ", "valence_spin_splitting_meV": 0, "valence_spin_splitting_coefficient_α_eV_Å": 0, "conduction_spin_splitting_meV": 0, "conduction_spin_splitting_coefficient_α_eV_Å": 0}, "structure": {"cell": {"a": 16.201, "b": 7.457, "c": 11.415, "beta": 119.66}, "sites": [["Ca", "4e", 0, 0.3343, 0.25], ["Ca", "8f", 0.2357, 0.0171, 0.5068], ["Sn", "4a", 0, 0, 0], ["Sn", "4e", 0, 0.8069, 0.25], ["Si", "8f", 0.1262, 0.3859, 0.0812], ["Si", "8f", 0.1947, 0.2664, 0.7078], ["O", "8f", 0.0495, 0.253, 0.0849], ["O", "8f", 0.071, 0.0065, 0.397], ["O", "8f", 0.1057, 0.4835, 0.9453], ["O", "8f", 0.1125, 0.1174, 0.6701], ["O", "8f", 0.1518, 0.468, 0.705], ["O", "8f", 0.2287, 0.2709, 0.128], ["O", "8f", 0.2498, 0.2641, 0.6254]], "relaxed_in": "r²SCAN", "starting_structure": "a calculated one from the Materials Project"}, "ground_state": {"method": "r²SCAN", "program": "dft", "energy_above_hull_meV_per_atom": 75, "magnetic_order": "none"}, "notes_on_the_results": {"notes": ["Without the coupling, neither edge is a threefold level that lies clear of the other bands, so no split-off energy is given.", "The remaining notes are on the crystal's structure and ground state.", "Learned potentials relaxed some other structures of this formula and put them higher, and DFT didn't calculate them, so one may still be lower."]}, "run_times": {"this_property": ["r²SCAN+SOC single point with band energies (46 atoms, 18 k-points, with a search for the band edges over many further k-points): 67 s on 16 vCPUs (Intel Xeon)."]}}